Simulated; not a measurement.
{"formula": "WN2", "space_group": "P6_422", "property": "large polarons", "method": {"name": "r²SCAN, by Fröhlich's model and Feynman's solution of it, from the band masses, the Born charges and the vibrations at Γ", "program": "dft", "known_error": "In our tests on six simple semiconductors and halides, the electrons' coupling lay within 20% of the value that follows from measurements in five (listed by Devreese, arXiv:cond-mat/0004497) and was half of it in CuCl (whose measured phonon we took from memory), and holes, edges of d or f bands and compounds of Pb, Bi or Po weren't tested."}, "notes": ["Spin–orbit coupling is left out. Where an edge is made of the levels of W, other than s levels, it can change that carrier's mass severalfold, and the other values change with the mass.", "Masses are in electron masses, at the polar phonons' energy from each band edge, and α is the Fröhlich coupling. The model leaves out short-range forces, which can trap a carrier whatever its α.", "Here k is in the reciprocal vectors of the cell that is given.", "The remaining notes are on the crystal's structure and ground state.", "The gap in r²SCAN is typically 20 to 30% too narrow, by our tests."], "caution": "Some of these results are doubtful; see the notes after them.", "values": {"electron_frohlich_coupling": 0.37, "electron_polaron_binding_meV": 49, "electron_polaron_mass_m_e": 0.36, "hole_frohlich_coupling": 0.773, "hole_polaron_binding_meV": 104, "hole_polaron_mass_m_e": 1.2, "mean_longitudinal_polar_phonon_meV": 133}, "structure": {"cell": {"a": 5.807, "c": 6.391}, "sites": [["W", "3c", 0.5, 0, 0], ["N", "6j", 0.2112, 0.4224, 0.5]], "relaxed_in": "r²SCAN", "starting_structure": "a calculated one from the Materials Project"}, "ground_state": {"method": "r²SCAN", "program": "dft", "energy_above_hull_meV_per_atom": 173, "magnetic_order": "none"}, "notes_on_the_results": {"notes": ["ε∞ is 9.00 and ε₀ is 21.8, and 1/ε∞ − 1/ε₀, as a mean over directions, is 0.0651. The longitudinal polar modes that screen most lie at about 133 meV.", "Electrons, at Γ: the conductivity mass is 0.34, and α uses ⟨√m⟩² = 0.32. Summed over the polar modes, α is 0.37, and with a mean phonon of 133 meV the length √(ħ/2mω) is 9.5 Å. The polaron is bound by 49.4 meV, and its mass is 0.36.", "Holes, at a point near k = (0, 0, 0.47): the conductivity mass is 1.0, and α uses ⟨√m⟩² = 1.4, over 2 bands. Summed over the polar modes, α is 0.77, and with a mean phonon of 133 meV the length √(ħ/2mω) is 4.6 Å. That is only a few atomic spacings, so the model's values are rough. The polaron is bound by 104 meV, and its mass is 1.2. By direction and band, the masses run from about 0.60 to 6.0 or more, so one mass stands for them only roughly. Many carriers would lie further from the edge than the band was followed, so the conductivity mass and the polaron's mass are rough. Another valley at M, 0.05 eV further from the gap, is left out.", "Each band within 0.12 eV of an edge is calculated out to 0.4 Å⁻¹ from it, and interpolated smoothly between the calculated directions. The conductivity mass is from the carriers' mean squared speed in those bands, by Boltzmann's weights. Their kT is set to two fifths of the phonons' energy, so that a parabolic band's current would be carried at that energy.", "For the coupling and the range of masses, a band is taken as a parabola in each direction, which understates α and the polaron's mass where it flattens further out. Where it doesn't reach the phonons' energy, the parabola is fitted where it comes nearest to that, and is rough. In the coupling, a split-off band counts by its Boltzmann factor at 300 K, or is left out if it's over 0.04 eV away and flat in some direction. A polaron's mass is the conductivity mass times the factor that Feynman's whole solution gives for the ellipsoid that best fits its band.", "With so narrow a calculated gap, ε∞ and a light band's mass can be far off, and the polarons' values with them.", "The remaining notes are on the crystal's structure and ground state.", "Another structure of this formula, one from the Materials Project in space group P6_3/mmc, lies 66 meV per atom below the crystal."]}, "run_times": {"this_property": ["r²SCAN DFPT Γ-point phonons, permittivity and Born charges with their ground state (9 atoms, 135 k-points, 600-point k-mesh for the density and further k-points of its own for the field's response): 3.9 min on 4 vCPUs (Intel Xeon Platinum 8124M).", "r²SCAN single point with band energies, 6 runs (9 atoms, 4×4×4 k-mesh): from 5 s (bands at 18 k-points) to 15 s (bands at 42 k-points) on 4 vCPUs, summing to 50 s.", "r²SCAN single point with band energies (9 atoms, 4×4×4 k-mesh, bands at 169 k-points): 26 s on 4 vCPUs (Intel Xeon).", "Together these used 21 vCPU-minutes."]}}